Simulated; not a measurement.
{"formula": "BSeCl", "space_group": "C2/m", "property": "Bader charges", "method": {"name": "r²SCAN+rVV10, with Bader's analysis of the density", "program": "our DFT code", "known_error": "In our tests on over 100 crystals, our DFT code's and VASP's mean charges of an element differed by 0.01 e in the median, and by about 0.3 e at most, in perchlorates, where our DFT code's match a calculation with all the electrons."}, "notes": ["A Bader charge is not an oxidation state: in a salt it's usually smaller, and in an alloy it also counts how the atoms share the space.", "Our own script averages the atoms' charges, and gives any maximum of the density on a bond between two like atoms of a non-metal or metalloid to those atoms.", "The remaining notes are on the crystal's structure and ground state.", "The gap in r²SCAN+rVV10 is typically 20 to 30% too narrow, by our tests."], "caution": "The crystal's structure or ground state is in some doubt; see the notes after the results.", "structure": {"cell": {"a": 13.092, "b": 3.207, "c": 7.407, "beta": 112.9}, "sites": [["B", "4i", 0.1418, 0, 0.2414], ["Se", "4i", 0.2763, 0, 0.779], ["Cl", "4i", -0.0167, 0, 0.7312]], "relaxed_in": "r²SCAN+rVV10", "starting_structure": "a calculated one from the Alexandria database"}, "values": {"mean_charges_e": {"B": 1.32, "Se": -0.6, "Cl": -0.73}, "mean_basin_volumes_Å3": {"B": 6.3, "Se": 33.9, "Cl": 30.9}}, "ground_state": {"method": "r²SCAN+rVV10", "program": "our DFT code", "energy_above_hull_meV_per_atom": 58, "magnetic_order": "none"}, "notes_on_the_results": {"notes": ["The remaining notes are on the crystal's structure and ground state.", "The crystal's relaxation moved far from the starting structure.", "Another structure of this formula, one built by analogy with a form of GaSeCl, in space group Pnnm, whose strongest bonds, judged by their lengths, form layers, lies 56 meV per atom below the crystal."]}, "run_times": {"this_property": ["Our DFT code, r²SCAN+rVV10 single point with Bader charges (6 atoms, 288 k-points): 22 s on 4 vCPUs (Intel Xeon)."]}}